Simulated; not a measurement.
{"formula": "CaBiNiO5", "space_group": "P2_1/c", "property": "band gap", "method": {"name": "HSE06, without phonons or spin–orbit coupling, but for the values that name the coupling", "program": "dft", "known_error": "In our tests on 44 magnetic insulators of 3d metals, HSE06 missed the measured gap, mostly an edge of absorption, by 0.7 eV on average, and was usually too wide."}, "notes": ["That is with the moments along c, and is only an estimate, since a magnet's band edges may be other states in the two methods.", "Coordinates of k are in the reciprocal axes of the conventional cell.", "The remaining notes are on the crystal's structure and ground state.", "r²SCAN+U can choose the wrong magnetic order, or give one to a crystal that really has none."], "values": {"band_gap_eV": 2.44, "gap_type": "indirect", "valence_top_at": "zone-boundary point k = (0.5, 0, −0.5)", "conduction_bottom_at": "Γ", "least_direct_gap_eV": 2.49, "least_direct_gap_at": "Γ", "band_gap_with_spin_orbit_eV": 2.45, "sizes_of_the_largest_moments_within_atomic_spheres_μB": {"Ni": 2.02, "O": 0.25}}, "structure": {"cell": {"a": 5.838, "b": 10.392, "c": 8.296, "beta": 106.45}, "sites": [["Ca", "4e", 0.0258, 0.1005, 0.1802], ["Bi", "4e", 0.4948, 0.1012, 0.8452], ["Ni", "4e", 0.4038, 0.6161, 0.0673], ["O", "4e", 0.2286, 0.7228, 0.5236], ["O", "4e", 0.2424, 0.5243, 0.1885], ["O", "4e", 0.2821, 0.0448, 0.0116], ["O", "4e", 0.3494, 0.5466, 0.851], ["O", "4e", 0.3351, 0.2192, 0.3185]], "relaxed_in": "r²SCAN+U (U = 2.4 eV on Ni)", "starting_structure": "a calculated one from the Materials Project"}, "ground_state": {"method": "r²SCAN+U", "program": "dft", "energy_above_hull_meV_per_atom": 156, "band_gap_eV": 1.23, "band_gap_with_spin_orbit_eV": 1.24, "magnetic_order": "antiferromagnetic"}, "notes_on_the_results": {"notes": ["The gap with spin–orbit coupling is HSE06's, plus the 0.01 eV that the coupling adds to the gap in r²SCAN+U on this structure."]}, "run_times": {"this_property": ["HSE06 single point with band energies (32 atoms, 20 k-points, bands at 6 k-points, spin-polarised): 1.7 min on 16 vCPUs (AMD EPYC)."]}}